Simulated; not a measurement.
{"formula": "YAuIn", "space_group": "P6_3/mmc", "property": "orbital make-up of the electronic states", "method": {"name": "r²SCAN, with Löwdin's projections of the states", "program": "our DFT code", "known_error": "In our tests on 61 crystals, our DFT code and VASP agreed within 0.05 eV on a centre and 1 point on a share nine times in ten, but another choice of orbitals often changes a share by 10 to 60% of itself, and typically moves a centre by 0.1 eV, or by 0.3 for an early metal's d and 0.7 for a metal's p."}, "notes": ["Our DFT code projects the states on free atoms' orbitals, made orthogonal by Löwdin's method, and our own script averages over energy, so counts and shares are approximate.", "A shell's centre is the mean energy of the middle 80% of its filled states, over all its element's atoms, and its marks are the means around their 10% and 90% points. Its count includes its share of the bonds, so a formally empty shell has one too.", "Energies are from the Fermi level, and states are counted down to −12 eV, or −17 for Y 4d, In 5s and In 5p. A shell may have gaps between its marks, so its centre is a mean and needn't be a level. Weight in a distant band can pull a mark far out, and the centre too.", "Densities of states are of both spins, and are converged to about 5%, except beside narrow peaks and in dips. Those at the Fermi level are averaged over about 0.1 eV, so beside a steep edge they take in its tail.", "The rest of the states lies in shells that aren't named, such as most elements' outer s, or in no orbital, as between the atoms. Most metals' empty p shells aren't projected on, so their neighbours' counts and shares take in part of that weight.", "The d shell of Y is wide enough to take in part of the neighbours' states, so its weight in the filled states and at the Fermi level can be too high.", "These states are calculated without spin–orbit coupling, which would split Au 5d and In 5p."], "values": {"filled_shells": {"Y 4d": {"electrons_per_atom": 2.2, "centre_eV": -2.71, "lower_mark_eV": -6.0, "upper_mark_eV": -0.4}, "Au 5d": {"electrons_per_atom": 9.6, "centre_eV": -5.05, "lower_mark_eV": -5.6, "upper_mark_eV": -4.3}, "In 5s": {"electrons_per_atom": 1.2, "centre_eV": -5.69, "lower_mark_eV": -8.1, "upper_mark_eV": -2.1}, "In 5p": {"electrons_per_atom": 2.3, "centre_eV": -2.89, "lower_mark_eV": -6.4, "upper_mark_eV": -0.6}}, "states_at_the_fermi_level_per_eV_per_atom": 0.45, "mean_states_per_eV_per_atom_in_ranges_from_the_fermi_level": {"−1.5 to 0 eV": 0.5, "−0.3 to 0 eV": 0.42, "0 to 0.3 eV": 0.49, "0 to 1.5 eV": 0.43}, "shares_at_the_fermi_level_percent": {"Y 4d": 49, "In 5p": 28, "Au 5d": 6, "In 5s": 4, "the rest": 12}, "states_at_the_fermi_level_per_eV_per_atom_of_its_element": {"Y 4d": 0.67, "Au 5d": 0.088, "In 5s": 0.057, "In 5p": 0.38}}, "structure": {"cell": {"a": 5.046, "c": 6.218}, "sites": [["Y", "2c", "1/3", "2/3", 0.25], ["Au", "2d", "1/3", "2/3", 0.75], ["In", "2a", 0, 0, 0]], "relaxed_in": "r²SCAN", "starting_structure": "a calculated one from the Alexandria database"}, "ground_state": {"method": "r²SCAN", "program": "our DFT code", "energy_above_hull_meV_per_atom": 79, "magnetic_order": "none"}, "notes_on_the_results": {"notes": ["Within 1.5 eV of the Fermi level the density of states, per eV and atom and averaged over about 0.1 eV, is highest (0.71) at −1.30 eV. It stays above half of that from −1.78 to +0.72 eV, which reaches beyond those 1.5 eV. Within 1.5 eV of the Fermi level it is lowest (0.24) at +0.95 eV.", "The remaining notes are on the crystal's structure and ground state.", "The crystal lies 79 meV per atom above another structure of this formula, a measured one (COD 1510198) in space group P-62m."]}, "run_times": {"this_property": ["Our DFT code, r²SCAN single point with density of states (6 atoms, 384 k-points, 2,475-point k-mesh for the density of states): 49 s on 4 vCPUs (Intel Xeon)."]}}